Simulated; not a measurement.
{"material": "amorphous SiO₂/largely crystalline HfO₂ with an oxide layer of 75% Al and 25% Y", "family": "dipole layers between amorphous silica and largely crystalline hafnia", "design": {"dopant": "Al", "codopant": "Y", "share": 25}, "added_cations_1e14_per_cm2": {"Al": 5.44, "Y": 1.81}, "method": "Learned potentials made this structure. NEP89 quenched the two films, and PET-MAD relaxed them, and then, with every mass set to 25 u, melted the middle of the stack at 5000 K, held it at 3200 K for 4.5 ps, cooled it to 1400 K in 9 ps and then to 100 K, and relaxed it. r²SCAN at 500 eV (PAW, Γ point, dipole correction) then relaxed it for up to 12 steps, towards 0.12 eV/Å. Atoms tagged 0 stayed where the potentials put them, and those tagged 2 moved as one body. The undoped stacks' and crystalline oxides' values were calculated beforehand in the DFT code, with the same PAW files. A threshold shift is the vacuum step of a blank, which is the same stack with a layer of HfO₂, less this stack's.", "check_against_measurements": "This method missed its check: for six elements, differences between mean shifts were 0.32 V off, where 0.25 was allowed and predicting no change gives 0.44. That supports a large change's direction, and not its size. The other quantities are unchecked. Measured with Al alone, in other stacks: +40 mV for each 10¹⁴/cm² (Suarez-Segovia et al., IEEE Electron Device Letters), and +0.12 V for 0.56 nm of its oxide (Zheng et al., IEEE Transactions on Electron Devices, 2022). Measured with Y alone, in other stacks: −0.14 V for 0.1 nm of its oxide, and −0.22 V for 0.7 nm (Zheng et al., IEEE Transactions on Electron Devices, 2022).", "limits": "There is no silicon channel, gate metal or fixed charge, and the layer was put at the interface by hand. The potentials have no explicit long-range electrostatics. PET-MAD's energies favour large dipoles more than r²SCAN's do, so it probably exaggerates differences between layers. The slab's free faces can set its gap. The melt's height is fixed by an assumed volume for each oxide, which the added thickness mostly repeats.", "note": "This is one small glass. Its step scatters from glass to glass by 0.6 to 1.2 V, depending on the layer, so only the mean of many is a prediction. A state's shares are as the DFT code divides it among the atoms, and another division would give other shares.", "zero_of_the_shifts": "The blank only adds HfO₂ to HfO₂, which should shift nothing, yet its vacuum step lies 0.26 ± 0.05 V from that of the stack with no layer, for an unknown cause. So the zero of these shifts is unsure by about that much, and those from the blank were mostly more negative than the measured ones. This layer's mean shift is negative from the blank and positive from the stack with no layer, so the calculation doesn't show which way it moves a threshold.", "threshold_shift_of_all_cells_V": {"mean": -0.074, "standard_error": 0.081, "cells": 128, "mean_from_the_stack_with_no_layer": 0.19}, "r2SCAN": {"vacuum_step_hafnia_less_silica_eV": -2.256, "slab_gap_eV": 3.994, "highest_filled_state_shares": {"O": 0.95, "Si": 0.02, "Hf": 0.01, "Al": 0.0, "Y": 0.01}, "lowest_empty_state_shares": {"O": 0.4, "Si": 0.0, "Hf": 0.6, "Al": 0.0, "Y": 0.0}, "threshold_shift_V": 0.648, "largest_force_left_eV_per_angstrom": 0.087, "dopants": {"Al": {"effective_coordination_number": 4.1, "oxygen_bond_angstrom": 1.781, "share_of_its_oxygens_on_Si": 0.32, "share_of_its_oxygens_on_Hf": 0.63}, "Y": {"effective_coordination_number": 5.12, "oxygen_bond_angstrom": 2.249, "share_of_its_oxygens_on_Si": 0.42, "share_of_its_oxygens_on_Hf": 0.58}}, "Si_O_Si_bridges": 41, "oxygens_on_one_Si": 14, "O_O_bonds": 0}, "structure_from_the_learned_potentials": {"cell_angstrom": [10.5, 10.5, 28.0], "elements": "O O O Si O Si O Si O O O Si Si O Si O Si O O Si O O O Si Si O O O Si Si O Si O Si O Si O Si O Si O O Si O Si O O O O Si O O O O O O O O O O Si O Si O Si O O O O O Si O Hf Hf O Hf O O O O O O Hf O Hf Hf O Hf O Hf O O O O O Hf Hf Hf O O Hf O Hf O O O O Hf Hf O O O Hf O O O Hf O O Hf O O O Hf O O O O O O Hf O Hf O O O Hf O O Hf O O Hf O O Al O O O O Al Al O O Y O Al Al Al O Y O O O", "tags": "11101001101000111110100100000011100101010110010010110101001111001000111022211212212212111122111211121212112121212212112221222121211121221212122111111111111111111111", "positions_angstrom": [[2.48, 5.86, 9.846], [3.247, 4.341, 11.834], [4.676, 0.312, 9.754], [3.048, 6.274, 8.389], [5.874, 5.835, 9.833], [3.704, 4.766, 5.924], [3.866, 1.414, 7.434], [3.519, 0.176, 10.845], [3.405, 1.668, 11.623], [5.513, 8.206, 5.309], [5.618, 4.735, 14.853], [8.765, 9.824, 6.242], [5.03, 0.634, 8.251], [2.208, 0.648, 5.485], [10.423, 1.117, 13.532], [6.239, 8.369, 12.615], [5.648, 7.208, 8.963], [8.056, 9.615, 11.231], [8.518, 1.388, 9.796], [8.962, 6.721, 6.433], [3.8, 6.983, 11.821], [8.94, 5.704, 7.713], [10.147, 10.12, 5.397], [2.686, 5.885, 11.463], [7.987, 1.631, 8.228], [7.657, 6.452, 5.462], [0.04, 3.918, 8.87], [5.44, 9.821, 7.36], [5.764, 9.775, 5.752], [8.961, 4.293, 8.509], [4.013, 9.837, 12.1], [7.102, 8.316, 11.26], [0.741, 1.488, 8.675], [3.611, 1.467, 5.834], [2.461, 5.691, 5.321], [6.554, 4.004, 13.671], [8.666, 0.412, 7.432], [6.828, 9.343, 15.414], [1.766, 6.825, 7.568], [0.965, 10.423, 8.986], [6.324, 6.992, 7.506], [8.123, 4.493, 9.899], [2.669, 3.041, 11.108], [6.371, 1.542, 8.301], [6.106, 6.777, 5.901], [9.926, 0.684, 12.057], [8.414, 3.063, 7.579], [5.112, 5.533, 5.498], [2.201, 10.234, 10.032], [1.471, 6.856, 5.959], [6.244, 8.407, 9.859], [10.187, 9.85, 9.777], [4.819, 0.511, 5.157], [9.23, 1.519, 14.525], [8.879, 8.308, 6.838], [6.642, 4.772, 12.201], [3.632, 4.993, 7.544], [3.628, 3.132, 5.511], [1.069, 2.216, 13.607], [1.03, 2.833, 11.075], [9.142, 0.172, 10.716], [7.876, 6.871, 11.168], [1.202, 9.896, 5.904], [1.726, 8.403, 5.424], [7.14, 5.447, 10.815], [1.096, 9.805, 7.508], [4.09, 7.516, 8.587], [7.354, 10.024, 5.425], [8.24, 9.243, 14.685], [2.704, 3.087, 9.449], [1.063, 2.86, 9.43], [10.402, 6.494, 5.691], [3.989, 9.452, 22.409], [9.246, 9.447, 22.421], [5.136, 0.698, 22.843], [3.072, 9.468, 18.711], [1.597, 4.149, 19.111], [0.209, 2.446, 21.024], [1.598, 7.793, 19.056], [5.461, 5.95, 21.024], [5.132, 4.201, 22.838], [6.866, 0.641, 19.079], [3.985, 5.948, 22.408], [7.992, 2.447, 20.838], [5.514, 0.813, 17.434], [1.327, 0.698, 21.306], [6.821, 4.179, 19.18], [0.292, 7.559, 17.458], [4.324, 5.84, 16.939], [8.2, 5.966, 18.758], [0.212, 9.448, 21.026], [7.987, 5.95, 20.837], [4.098, 0.767, 18.977], [9.195, 2.926, 16.96], [4.119, 4.209, 18.91], [1.321, 7.697, 21.302], [5.618, 4.163, 17.501], [2.915, 2.425, 18.668], [6.823, 7.752, 19.148], [2.695, 0.703, 22.781], [4.395, 8.1, 13.333], [10.389, 7.693, 22.836], [2.968, 5.897, 18.669], [5.131, 7.699, 22.839], [7.139, 9.274, 17.081], [9.447, 0.825, 18.724], [7.95, 0.699, 22.799], [5.595, 7.621, 17.426], [3.986, 2.448, 22.411], [5.885, 2.569, 13.443], [2.734, 5.945, 20.819], [1.587, 5.918, 17.166], [1.323, 4.196, 21.304], [2.74, 9.459, 20.821], [4.311, 2.476, 17.14], [5.467, 9.451, 21.029], [8.202, 2.495, 18.69], [9.342, 7.777, 18.898], [2.692, 4.2, 22.777], [9.243, 2.444, 22.421], [0.206, 5.946, 21.021], [4.577, 9.459, 17.347], [7.946, 7.699, 22.794], [6.577, 4.199, 21.32], [10.388, 4.195, 22.838], [6.811, 5.902, 17.316], [2.739, 2.446, 20.82], [1.3, 2.236, 17.188], [2.692, 7.7, 22.771], [1.593, 0.631, 19.196], [8.324, 9.536, 18.715], [2.746, 4.235, 15.054], [9.241, 5.945, 22.42], [9.363, 4.201, 19.088], [7.945, 4.198, 22.794], [7.995, 9.456, 20.838], [0.21, 4.211, 17.531], [10.393, 0.696, 22.841], [4.096, 7.573, 18.849], [6.581, 0.7, 21.323], [9.897, 9.594, 17.065], [5.466, 2.449, 21.03], [6.576, 7.7, 21.321], [9.593, 5.934, 17.246], [5.828, 8.051, 15.314], [1.771, 2.796, 15.137], [1.856, 9.885, 17.012], [3.33, 6.739, 14.477], [3.5, 9.467, 14.492], [2.878, 1.382, 15.157], [0.502, 0.563, 17.772], [9.142, 3.117, 15.193], [1.357, 6.072, 12.344], [0.572, 10.266, 14.423], [1.237, 5.922, 14.432], [8.028, 4.066, 14.331], [9.851, 9.248, 15.259], [4.053, 5.356, 15.195], [2.232, 10.258, 15.292], [0.244, 7.734, 15.405], [4.523, 1.015, 13.73], [6.767, 2.476, 17.241], [0.253, 3.988, 15.37], [6.0, 0.258, 15.369]]}, "structure_after_r2SCAN": {"cell_angstrom": [10.5, 10.5, 28.0], "elements": "O O O Si O Si O Si O O O Si Si O Si O Si O O Si O O O Si Si O O O Si Si O Si O Si O Si O Si O Si O O Si O Si O O O O Si O O O O O O O O O O Si O Si O Si O O O O O Si O Hf Hf O Hf O O O O O O Hf O Hf Hf O Hf O Hf O O O O O Hf Hf Hf O O Hf O Hf O O O O Hf Hf O O O Hf O O O Hf O O Hf O O O Hf O O O O O O Hf O Hf O O O Hf O O Hf O O Hf O O Al O O O O Al Al O O Y O Al Al Al O Y O O O", "tags": "11101001101000111110100100000011100101010110010010110101001111001000111022211212212212111122111211121212112121212212112221222121211121221212122111111111111111111111", "positions_angstrom": [[2.458, 5.783, 9.797], [3.271, 4.292, 11.8], [4.651, 0.3, 9.743], [3.048, 6.274, 8.389], [5.872, 5.828, 9.81], [3.704, 4.766, 5.924], [3.866, 1.414, 7.434], [3.47, 0.124, 10.793], [3.346, 1.599, 11.598], [5.513, 8.206, 5.309], [5.594, 4.532, 14.822], [8.765, 9.824, 6.242], [5.03, 0.634, 8.251], [2.208, 0.648, 5.485], [10.433, 1.039, 13.412], [6.23, 8.389, 12.568], [5.645, 7.202, 8.949], [8.045, 9.61, 11.226], [8.504, 1.381, 9.789], [8.962, 6.721, 6.433], [3.83, 6.923, 11.677], [8.94, 5.704, 7.713], [10.147, 10.12, 5.397], [2.697, 5.825, 11.395], [7.987, 1.631, 8.228], [7.657, 6.452, 5.462], [0.04, 3.918, 8.87], [5.44, 9.821, 7.36], [5.764, 9.775, 5.752], [8.961, 4.293, 8.509], [3.972, 9.752, 12.017], [7.108, 8.306, 11.225], [0.672, 1.463, 8.733], [3.611, 1.467, 5.834], [2.461, 5.691, 5.321], [6.531, 3.894, 13.564], [8.666, 0.412, 7.432], [6.825, 9.205, 15.195], [1.766, 6.825, 7.568], [0.916, 10.391, 8.975], [6.324, 6.992, 7.506], [8.123, 4.482, 9.902], [2.66, 2.998, 11.086], [6.371, 1.542, 8.301], [6.106, 6.777, 5.901], [9.982, 0.644, 11.93], [8.414, 3.063, 7.579], [5.112, 5.533, 5.498], [2.148, 10.176, 10.012], [1.471, 6.856, 5.959], [6.26, 8.401, 9.83], [10.124, 9.777, 9.705], [4.819, 0.511, 5.157], [9.218, 1.403, 14.394], [8.879, 8.308, 6.838], [6.577, 4.77, 12.164], [3.632, 4.993, 7.544], [3.628, 3.132, 5.511], [1.061, 2.14, 13.53], [1.017, 2.879, 11.082], [9.123, 0.135, 10.648], [7.866, 6.852, 11.167], [1.202, 9.896, 5.904], [1.726, 8.403, 5.424], [7.126, 5.436, 10.789], [1.096, 9.805, 7.508], [4.09, 7.516, 8.587], [7.354, 10.024, 5.425], [8.236, 9.101, 14.469], [2.686, 3.016, 9.433], [1.039, 2.847, 9.438], [10.402, 6.494, 5.691], [3.959, 9.382, 22.173], [9.216, 9.377, 22.185], [5.106, 0.629, 22.607], [3.053, 9.39, 18.494], [1.576, 4.067, 18.878], [0.18, 2.377, 20.789], [1.57, 7.735, 18.847], [5.432, 5.881, 20.788], [5.102, 4.132, 22.602], [6.838, 0.557, 18.842], [3.955, 5.879, 22.173], [7.962, 2.378, 20.602], [5.488, 0.736, 17.214], [1.297, 0.629, 21.071], [6.795, 4.101, 18.938], [0.27, 7.499, 17.262], [4.298, 5.786, 16.75], [8.17, 5.898, 18.527], [0.183, 9.379, 20.79], [7.957, 5.881, 20.602], [4.072, 0.696, 18.755], [9.196, 2.832, 16.775], [4.099, 4.132, 18.671], [1.292, 7.628, 21.067], [5.61, 4.079, 17.237], [2.908, 2.358, 18.44], [6.797, 7.677, 18.934], [2.666, 0.634, 22.546], [4.381, 8.013, 13.215], [10.359, 7.624, 22.6], [2.958, 5.818, 18.444], [5.102, 7.63, 22.604], [7.137, 9.127, 16.856], [9.428, 0.751, 18.522], [7.92, 0.63, 22.564], [5.567, 7.539, 17.23], [3.957, 2.379, 22.175], [5.873, 2.473, 13.266], [2.705, 5.876, 20.584], [1.556, 5.866, 16.963], [1.293, 4.127, 21.068], [2.711, 9.39, 20.585], [4.296, 2.392, 16.923], [5.437, 9.382, 20.794], [8.172, 2.42, 18.464], [9.318, 7.714, 18.689], [2.662, 4.13, 22.541], [9.214, 2.375, 22.185], [0.177, 5.876, 20.785], [4.564, 9.381, 17.15], [7.917, 7.63, 22.558], [6.547, 4.13, 21.084], [10.359, 4.126, 22.603], [6.795, 5.833, 17.091], [2.71, 2.377, 20.584], [1.295, 2.148, 16.937], [2.663, 7.631, 22.536], [1.563, 0.575, 18.97], [8.301, 9.462, 18.484], [2.722, 4.118, 14.998], [9.211, 5.875, 22.184], [9.335, 4.136, 18.879], [7.916, 4.128, 22.558], [7.966, 9.387, 20.603], [0.174, 4.164, 17.327], [10.363, 0.626, 22.605], [4.067, 7.5, 18.652], [6.552, 0.63, 21.088], [9.854, 9.532, 16.85], [5.436, 2.38, 20.794], [6.547, 7.63, 21.085], [9.566, 5.874, 17.032], [5.799, 7.929, 15.128], [1.78, 2.668, 15.053], [1.812, 9.788, 16.83], [3.333, 6.577, 14.273], [3.465, 9.31, 14.397], [2.903, 1.256, 14.994], [0.468, 0.486, 17.56], [9.148, 3.02, 15.014], [1.353, 6.028, 12.24], [0.574, 10.177, 14.257], [1.208, 5.823, 14.298], [8.005, 3.956, 14.196], [9.837, 9.153, 15.048], [4.025, 5.226, 15.04], [2.211, 10.158, 15.124], [0.248, 7.662, 15.219], [4.547, 0.896, 13.579], [6.755, 2.387, 17.001], [0.221, 3.923, 15.201], [6.014, 0.13, 15.17]]}, "run_times": ["melt and quench of 2 cells with the learned potential PET-MAD, 64 runs (164 atoms): 2,008 to 5,995 s each on 4 vCPUs (AMD EPYC, Intel Xeon).", "r²SCAN relaxation, 128 runs (164 atoms): 88 to 833 s each on 16 vCPUs (AMD EPYC, Intel Xeon).", "HSE06 single point, 4 runs (164 atoms): 411 to 614 s each on 16 vCPUs (AMD EPYC)."]}